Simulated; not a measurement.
{"conductor": "RhSi (MnP type)", "space_group": "Pnma", "grain_boundary": "asymmetric 103° boundary (2 -1 2)/(1 3 -4)", "series": ["Asymmetric high-angle grain boundaries in RhSi (MnP type)"], "method_of_the_energies": "Plane-wave PAW DFT in our DFT code, at 0 K, without vibrations or spin–orbit coupling. The periodic cell has 304 atoms, and two boundaries about 16 Å apart, which an inversion makes alike. r²SCAN relaxed its atoms (to 0.015 eV/Å, on a coarser mesh, and without the program's test for saddles) and its third vector. The energies are single points on a mesh of 16 k-points in the whole zone, in a single layer along the normal, with a Gaussian smearing of 0.15 eV extrapolated to none, and with the search for lower electronic states on. Those in PBEsol and RPBE are on r²SCAN's structures, scaled evenly to each method's own bulk volume. The plane waves fade out smoothly around 450 eV in r²SCAN, 450 eV in PBEsol and 450 eV in RPBE. The boundary's energy is the excess over the perfect crystal, strained as each grain is, on the same k-points in the plane, so that much of their error cancels.", "method_of_the_resistance": "Landauer transmission at zero bias between two semi-infinite perfect crystals, from plane-wave PAW DFT in our DFT code, in r²SCAN, PBEsol and LAK (the meta-GGA of Lebeda, Aschebrock and Kümmel), all on one structure. The junction's potential comes from a slab of 430 atoms, with about 15 Å or more of each crystal, k-points that span 38 Å or more, a Gaussian smearing of 0.1 eV and no search for lower electronic states. Each crystal's potential comes from a bulk run of its own. The plane waves fade out smoothly around 450 eV in r²SCAN, 360 eV in PBEsol and 570 eV in LAK. The conductance per area, G, is averaged over the electrons' energies at 300 K, with the atoms at rest, and is summed over 50 inequivalent k-points in r²SCAN, on a fixed mesh of 12×8. With G₁ and G₂ the perfect crystals' ballistic conductances, the specific resistance is 1/G − (1/G₁ + 1/G₂)/2, a formula that takes the arriving electrons' directions to be randomised. 1 fΩ m² is 10⁻¹⁵ Ω m². The junction is one boundary of the periodic cell, cut midway to the next on each side, and not relaxed again. The program's second, refined self-consistent run was left out.", "structure_found_by": "Learned potentials only proposed the structures. 4 independent searches, and one more from their best, made 6,156 trials on the learned PET-MAD-XS, many with annealing, that varied the grains' slide and the boundary's number of atoms, and exchanged unlike atoms, at the crystal's own composition. The learned PET-MAD ranked the best, and another learned potential annealed the lowest again. r²SCAN relaxed 23 candidates, and this is the lowest that ended soundly, as the relaxation's mesh ranked them. No larger repeat was tried, and the search kept the boundary to a layer about 10 Å thick.", "tests": "These tests began from our usual meshes, which have a single layer of k-points along the normal. We tested one randomly drawn high-angle boundary in each of nine conductors, in r²SCAN. Grains about 1.7 times as thick changed the energy by at most 3%. Outside MoSi2, they changed the resistance by 4% in Cu and by under 2% in the rest. In six, 18 Å of each crystal in place of 11, and a finer sum over k-points, each changed the resistance by under 1%. MoSi2's changed by 7% with a longer slab and by 2% with a finer sum. Searches twice as long, from other seeds, changed the energy by at most 1.9% for eight boundaries in elemental metals and eight in compounds, but two of their resistances by 5 and 9%. For one boundary each in CoAl, RhAl, IrAl, NiSi and NiSi2, 22 Å of each crystal in place of 15 changed the resistance by at most 0.4%, though a crystal's potential had strayed by up to 0.5 eV. On 15 ordered grain boundaries in 11 conductors, 25 Å of each crystal in the slab changed the resistance by at most 0.5%. As a second code, SIESTA with TBtrans repeated 21 of our smaller general boundaries and faults in PBEsol, on the same structures and by the same formula. Of those, 9 had guests, and all were drawn at random. Our DFT code's whole resistance differed from SIESTA's by a median 0.9%, and by at most 19%.", "lab_check": "We found no usable measurement of the resistance of a boundary or fault in such a compound. On elemental metals' clean boundaries this method missed its lab check, as in earlier studies, since real polycrystals resisted up to several times as much. These energies haven't been compared with measurements.", "geometry": {"chosen": "At random, from the boundaries with unlike planes on the two sides that fit a small periodic cell, are turned by over 15° and lie over 10° from a symmetric one. It stands for a general boundary, but isn't a draw from a real film's.", "lower grain": {"plane": "(2 -1 2)", "along_x": "[0 -2 -1]"}, "upper grain": {"plane": "(1 3 -4)", "along_x": "[-1 -1 -1]"}, "disorientation_deg": 103, "that_smallest_equivalent_rotation's_axis_from_the_boundary's_normal_deg": 60, "largest_strain_of_either_grain_in_the_plane_percent": 0.7, "r²SCAN_lattice_constants_A": [5.544, 3.09, 6.379]}, "doubts": ["Some of these results are doubtful; see the notes after them."], "energy_J_m2": {"r²SCAN": 1.18, "PBEsol": 1.17, "RPBE": 1.05}, "resistance": {"r²SCAN": {"specific_resistance_fOhm_m2": 5.36, "conductance_per_fOhm_m2": 0.1175, "perfect_crystal's_ballistic_conductance_per_fOhm_m2": {"lower grain": 0.279, "upper grain": 0.367}, "percent_of_channels_reflected": {"lower grain": 57.9, "upper grain": 68.0}, "percent_that_must_reflect_for_want_of_a_channel_at_the_same_wavevector_of_this_cell": {"lower grain": 4.0, "upper grain": 27.0}, "change_in_the_resistance_on_every_other_k_point_percent": 3.7}, "PBEsol": {"specific_resistance_fOhm_m2": 5.32, "conductance_per_fOhm_m2": 0.1182, "perfect_crystal's_ballistic_conductance_per_fOhm_m2": {"lower grain": 0.281, "upper grain": 0.368}, "percent_of_channels_reflected": {"lower grain": 57.9, "upper grain": 67.9}, "percent_that_must_reflect_for_want_of_a_channel_at_the_same_wavevector_of_this_cell": {"lower grain": 4.0, "upper grain": 27.0}, "change_in_the_resistance_on_every_other_k_point_percent": 4.1}, "LAK": {"specific_resistance_fOhm_m2": 5.72, "conductance_per_fOhm_m2": 0.111, "perfect_crystal's_ballistic_conductance_per_fOhm_m2": {"lower grain": 0.268, "upper grain": 0.352}, "percent_of_channels_reflected": {"lower grain": 58.5, "upper grain": 68.4}, "percent_that_must_reflect_for_want_of_a_channel_at_the_same_wavevector_of_this_cell": {"lower grain": 6.0, "upper grain": 28.0}, "change_in_the_resistance_on_every_other_k_point_percent": 1.3}}, "its_range_across_methods_as_percent_of_their_mean": 7.3, "resistivity_that_one_such_boundary_across_a_line_every_10_nm_would_add_uOhm_cm": {"r²SCAN": 53.6, "PBEsol": 53.2, "LAK": 57.2}, "resistance_over_that_of_a_wall_that_scatters_every_electron_at_random": {"r²SCAN": 1.7, "PBEsol": 1.7, "LAK": 1.7}, "copper_by_the_same_methods": {"of": "the mean of six asymmetric high-angle grain boundaries", "specific_resistance_fOhm_m2": {"r²SCAN": 0.185, "PBEsol": 0.184, "LAK": 0.19}, "this_one's_over_that": {"r²SCAN": 29, "PBEsol": 29, "LAK": 30}}, "another_form_of_this_boundary": {"about": "In r²SCAN, the highest form on which one of the searches ended, as the relaxation's mesh ranked them.", "energy_J_m2": 1.26, "specific_resistance_fOhm_m2": 5.05}, "the_boundary": {"about": "In r²SCAN, against the perfect crystal with as many atoms. An atom is disturbed if its dozen or so nearest neighbours lie, as a root mean square, over 0.24 Å from their places on either side, where one of the wrong element counts as missing.", "repeat's_area_A2": 127.0, "excess_volume_A3_per_A2": 0.11, "disturbed_atoms_per_nm2": 44.1, "thickness_of_their_layer_A": 6.6, "change_in_pairs_within_2.75_A_per_nm2": {"Si–Si": -2.4, "Si–Rh": -7.9, "Rh–Rh": 2.4}, "shortest_distances_A": {"Si–Si": {"here": 2.42, "in_the_bulk": 2.66}, "Si–Rh": {"here": 2.3, "in_the_bulk": 2.41}, "Rh–Rh": {"here": 2.73, "in_the_bulk": 2.84}}, "roomiest_hole's_distance_to_its_atoms_A": {"here": 2.22, "in_the_bulk": 2.03}}, "structure": {"repeat_in_the_plane_A": [[8.9398, 0.0, 0.0], [0.2352, 14.2049, 0.0]], "lower_crystal": {"fills_the_heights_below_A": 0.0, "vectors_A": [[-4.3523, 7.1024, 0.0], [-4.5875, -7.1024, 0.0], [2.1731, -1.3881, 1.7291]], "atoms_A": [["Si", 5.393, 9.87, 2.602], ["Si", 8.37, 11.437, -2.602], ["Si", 7.161, 8.781, -0.465], ["Si", 6.602, 12.526, 0.465], ["Rh", 8.358, 10.877, -0.261], ["Rh", 5.405, 10.43, 0.261], ["Rh", 8.792, 8.978, -2.319], ["Rh", 4.971, 12.329, 2.319]]}, "atoms_between_A": [["Rh", 0.78, 3.338, 0.232], ["Rh", 5.443, 10.439, 0.258], ["Si", 6.63, 12.545, 0.429], ["Si", 2.002, 5.413, 0.464], ["Rh", 7.129, 6.625, 0.561], ["Rh", 2.823, 13.704, 0.645], ["Si", 8.098, 1.577, 0.79], ["Si", 7.539, 4.159, 0.836], ["Si", 3.821, 8.652, 0.878], ["Si", 3.264, 11.259, 0.905], ["Rh", 8.788, 13.316, 1.138], ["Rh", 4.195, 6.186, 1.151], ["Si", 0.394, 7.406, 1.248], ["Si", 4.77, 0.265, 1.279], ["Rh", 5.901, 2.391, 1.429], ["Rh", 1.661, 9.471, 1.506], ["Rh", 7.62, 9.044, 1.987], ["Rh", 3.009, 1.899, 2.061], ["Si", 8.866, 11.152, 2.185], ["Si", 4.147, 4.012, 2.224], ["Rh", 0.351, 5.248, 2.269], ["Rh", 5.031, 12.299, 2.356], ["Si", 0.842, 2.766, 2.543], ["Si", 5.975, 7.27, 2.557], ["Si", 5.44, 9.869, 2.619], ["Si", 1.36, 0.128, 2.685], ["Rh", 6.33, 4.818, 2.827], ["Rh", 2.13, 11.875, 2.946], ["Si", 2.545, 5.973, 2.984], ["Si", 7.215, 13.09, 2.992], ["Rh", 8.071, 1.04, 3.099], ["Rh", 3.82, 8.083, 3.234], ["Rh", 0.826, 7.653, 3.693], ["Rh", 5.233, 0.508, 3.751], ["Si", 6.354, 2.658, 3.879], ["Si", 2.101, 9.698, 3.941], ["Rh", 7.227, 10.927, 4.047], ["Rh", 2.554, 3.816, 4.098], ["Si", 8.088, 5.915, 4.241], ["Si", 7.595, 8.482, 4.317], ["Si", 3.053, 1.368, 4.385], ["Si", 3.91, 12.952, 4.397], ["Rh", 8.569, 3.503, 4.491], ["Si", 0.475, 11.683, 4.695], ["Rh", 4.358, 10.47, 4.722], ["Si", 4.727, 4.559, 4.786], ["Rh", 5.89, 6.68, 4.914], ["Rh", 1.772, 13.731, 5.061], ["Si", 8.749, 1.335, 5.326], ["Rh", 7.804, 13.354, 5.385], ["Rh", 2.981, 6.263, 5.395], ["Rh", 0.433, 9.526, 5.787], ["Si", 4.228, 8.285, 5.819], ["Rh", 4.886, 2.325, 5.921], ["Si", 0.766, 7.041, 5.991], ["Si", 5.669, 14.128, 6.116], ["Si", 6.143, 11.47, 6.125], ["Si", 1.443, 4.425, 6.264], ["Rh", 6.488, 9.145, 6.289], ["Si", 2.573, 10.492, 6.296], ["Si", 7.064, 3.314, 6.31], ["Rh", 1.869, 2.003, 6.35], ["Rh", 8.052, 5.426, 6.563], ["Rh", 4.005, 12.499, 6.783], ["Rh", 7.234, 1.184, 7.176], ["Rh", 0.832, 11.893, 7.189], ["Si", 0.505, 0.093, 7.288], ["Si", 6.328, 6.988, 7.291], ["Si", 3.447, 0.681, 7.453], ["Si", 3.256, 5.689, 7.625], ["Rh", 2.226, 7.871, 7.628], ["Si", 7.932, 10.445, 7.859], ["Rh", 4.176, 9.763, 7.878], ["Rh", 6.738, 12.685, 7.999], ["Rh", 8.371, 7.931, 8.025], ["Si", 5.353, 2.933, 8.179], ["Rh", 3.117, 3.508, 8.532], ["Si", 1.829, 10.074, 8.571], ["Rh", 0.939, 5.452, 8.601], ["Rh", 7.515, 3.674, 8.744], ["Rh", 5.265, 5.46, 8.769], ["Si", 2.173, 12.782, 8.958], ["Si", 4.318, 7.673, 9.004], ["Si", 8.527, 1.603, 9.053], ["Si", 5.288, 11.332, 9.225], ["Si", 7.586, 5.984, 9.31], ["Rh", 1.819, 1.098, 9.335], ["Rh", 4.334, 13.583, 9.504], ["Rh", 8.889, 13.475, 9.577], ["Rh", 6.305, 1.286, 9.786], ["Si", 1.041, 3.439, 9.801], ["Si", 7.492, 8.713, 9.999], ["Si", 1.882, 7.163, 10.05], ["Si", 4.01, 1.799, 10.114], ["Rh", 7.515, 11.105, 10.289], ["Rh", 3.075, 11.115, 10.373], ["Rh", 0.83, 9.308, 10.545], ["Rh", 5.309, 9.316, 10.571], ["Si", 6.56, 13.303, 10.637], ["Si", 4.12, 4.432, 10.673], ["Si", 0.825, 11.723, 11.022], ["Si", 7.397, 2.916, 11.151], ["Rh", 4.048, 6.896, 11.245], ["Rh", 8.533, 6.929, 11.314], ["Rh", 1.915, 5.089, 11.379], ["Rh", 6.425, 5.05, 11.401], ["Si", 0.753, 0.158, 11.558], ["Si", 3.067, 9.025, 11.599], ["Si", 4.22, 12.808, 11.844], ["Si", 6.285, 7.486, 11.907], ["Rh", 0.679, 2.63, 12.063], ["Rh", 5.108, 2.648, 12.092], ["Rh", 2.998, 0.774, 12.141], ["Rh", 7.494, 0.771, 12.289], ["Si", 6.522, 10.136, 12.451], ["Si", 8.646, 4.798, 12.468], ["Si", 2.884, 3.252, 12.727], ["Si", 0.777, 8.521, 12.837], ["Rh", 6.413, 12.564, 12.915], ["Rh", 1.97, 12.566, 12.929], ["Rh", 4.272, 10.698, 13.07], ["Rh", 8.759, 10.73, 13.072], ["Si", 5.201, 0.535, 13.255], ["Si", 3.071, 5.837, 13.328], ["Si", 8.685, 13.188, 13.6], ["Si", 6.314, 4.271, 13.652], ["Rh", 7.47, 8.313, 13.845], ["Rh", 2.973, 8.292, 13.871], ["Rh", 5.324, 6.455, 13.953], ["Rh", 0.844, 6.437, 14.011], ["Si", 2.026, 10.48, 14.142], ["Si", 8.629, 1.582, 14.19], ["Si", 2.886, 0.012, 14.445], ["Si", 5.225, 8.905, 14.457], ["Rh", 4.06, 4.02, 14.666], ["Rh", 8.503, 4.032, 14.754], ["Rh", 1.919, 2.186, 14.804], ["Rh", 6.377, 2.155, 14.806], ["Si", 5.451, 11.504, 15.003], ["Si", 7.528, 6.197, 15.041], ["Si", 8.665, 9.916, 15.35], ["Si", 1.83, 4.618, 15.351], ["Rh", 5.335, 13.942, 15.514], ["Rh", 0.893, 13.976, 15.572], ["Rh", 7.707, 12.096, 15.607], ["Rh", 3.204, 12.089, 15.623], ["Si", 4.128, 1.909, 15.855], ["Si", 2.027, 7.205, 15.933], ["Si", 7.349, 0.354, 16.17], ["Si", 5.23, 5.635, 16.219], ["Rh", 6.416, 9.685, 16.386], ["Rh", 1.92, 9.673, 16.413]], "upper_crystal": {"fills_the_heights_above_A": 16.467, "vectors_A": [[-8.9398, 0.0, 0.0], [-0.2352, -14.2049, 0.0], [-3.409, -4.2811, 0.8574]], "atoms_A": [["Si", -3.719, 8.918, 14.466], ["Si", 0.977, 8.578, 18.468], ["Si", -0.285, 9.928, 15.353], ["Si", -2.457, 7.568, 17.581], ["Rh", -0.212, 7.807, 16.521], ["Rh", -2.53, 9.689, 16.413], ["Rh", 1.921, 9.668, 16.417], ["Rh", -4.663, 7.828, 16.517]]}}, "notes_on_the_results": {"doubts": ["In r²SCAN, PBEsol and LAK: a crystal's potential in the slab strays from its bulk's by over 0.15 eV somewhere, so the slab may be too short."]}, "run_times": ["r²SCAN relaxation of the bulk, in our DFT code (8 atoms): 8 s on one H100.", "r²SCAN relaxation of the two strained crystals, in our DFT code (8 atoms): 36 s on one H100.", "search for the boundary's low forms, on the learned potentials PET-MAD-XS and PET-MAD, 5 runs: 7,027 to 7,187 s each on 32 vCPUs (AMD EPYC).", "anneals by molecular dynamics, and relaxations with a learned potential, and not DFT, 3 runs (292 to 304 atoms): 686 to 716 s each on one shared H100.", "r²SCAN relaxation of a form of the boundary, in our DFT code, 23 runs (276 to 304 atoms): 231 to 2,128 s each on 16 vCPUs (AMD EPYC, Intel Xeon, Intel Xeon 6975P-C).", "r²SCAN single points of the grains' perfect crystals, in our DFT code (8 atoms): 13 s on 16 vCPUs (AMD EPYC).", "r²SCAN single point of the bicrystal, in our DFT code, 2 runs (288 to 304 atoms): 96 to 101 s each on one H100.", "r²SCAN single points of the grains' perfect crystals, in our DFT code (8 atoms): 21 s on one H100.", "PBEsol relaxation of the bulk, in our DFT code (8 atoms): 14 s on one H100.", "PBEsol single point of the bicrystal, in our DFT code (304 atoms): 56 s on one H100.", "PBEsol single points of the grains' perfect crystals, in our DFT code (8 atoms): 15 s on one H100.", "RPBE relaxation of the bulk, in our DFT code (8 atoms): 15 s on one H100.", "RPBE single point of the bicrystal, in our DFT code (304 atoms): 57 s on one H100.", "RPBE single points of the grains' perfect crystals, in our DFT code (8 atoms): 13 s on one H100.", "r²SCAN transmission in our DFT code, 2 runs (422 to 430 atoms): 325 to 358 s each on one H100.", "PBEsol transmission in our DFT code (430 atoms): 289 s on one H100.", "LAK transmission in our DFT code (430 atoms): 765 s on one H100."]}